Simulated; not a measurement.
{"formula": "Hf2Ru3Al", "space_group": "P4/mmm", "property": "Bader charges", "method": {"name": "r²SCAN, with Bader's analysis of the density", "program": "our DFT code", "known_error": "In our tests on over 100 crystals, our DFT code's and VASP's mean charges of an element differed by 0.01 e in the median, and by about 0.3 e at most, in perchlorates, where our DFT code's match a calculation with all the electrons."}, "notes": ["Sites are numbered by element in the order of the structure's list, and are given only where an element's atoms differ by 0.05 e or more.", "A Bader charge is not an oxidation state: in a salt it's usually smaller, and in an alloy it also counts how the atoms share the space.", "Our own script averages the atoms' charges, and gives any maximum of the density on a bond between two like atoms of a non-metal or metalloid to those atoms.", "Electrons between the atoms, as in an electride, count as an atom's unless the density has a maximum there.", "The values leave out spin–orbit coupling."], "structure": {"cell": {"a": 3.174, "c": 9.347}, "sites": [["Hf", "2g", 0, 0, 0.1764], ["Ru", "1c", 0.5, 0.5, 0], ["Ru", "2h", 0.5, 0.5, 0.3451], ["Al", "1b", 0, 0, 0.5]], "relaxed_in": "r²SCAN", "starting_structure": "a calculated one from the Alexandria database"}, "values": {"mean_charges_e": {"Hf": 1.58, "Ru": -1.63, "Al": 1.75}, "charges_of_unlike_sites_e": {"Ru1": -1.51, "Ru2": -1.7}, "mean_basin_volumes_Å3": {"Hf": 12.4, "Ru": 20.9, "Al": 6.7}}, "ground_state": {"method": "r²SCAN", "program": "our DFT code", "energy_above_hull_meV_per_atom": 10, "magnetic_order": "none"}, "run_times": {"this_property": ["Our DFT code, r²SCAN single point with Bader charges (6 atoms, 968 k-points): 21 s on 4 vCPUs (AMD EPYC)."]}}